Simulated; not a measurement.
{"formula": "C4H14N12O2", "space_group": "P2_1/c", "property": "band gap", "method": {"name": "HSE06, without phonons or spin–orbit coupling, but for the values that name the coupling", "program": "dft", "known_error": ""}, "notes": ["HSE06's band edges were sought on its k-mesh, at points where the ground state's bands lie at or near their edges, and where its own levels pointed to a narrower gap. So a place that symmetry doesn't fix is usually taken from those bands, and is only rough.", "Coordinates of k are in the reciprocal axes of the conventional cell."], "values": {"band_gap_eV": 3.82, "gap_type": "indirect", "valence_top_at": "zone-boundary point k = (0.5, 0, −0.5)", "conduction_bottom_at": "Γ", "least_direct_gap_eV": 3.92, "least_direct_gap_at": "near k = (0.42, 0.07, −0.36)", "band_gap_with_spin_orbit_eV": 3.82}, "structure": {"cell": {"a": 5.077, "b": 8.228, "c": 12.266, "beta": 99.88}, "sites": [["C", "4e", 0.0285, 0.1871, 0.4199], ["C", "4e", 0.3826, 0.0357, 0.4679], ["H", "4e", 0.1532, 0.5837, 0.3119], ["H", "4e", 0.1823, 0.6517, 0.4991], ["H", "4e", 0.2223, 0.1409, 0.6665], ["H", "4e", 0.3081, 0.6342, 0.7289], ["H", "4e", 0.3939, 0.0272, 0.8667], ["H", "4e", 0.4224, 0.2138, 0.1267], ["H", "4e", 0.4525, 0.7041, 0.1847], ["O", "4e", 0.2947, 0.5734, 0.377], ["N", "4e", 0.0574, 0.097, 0.3327], ["N", "4e", 0.1611, 0.7026, 0.5735], ["N", "4e", 0.2261, 0.1522, 0.5069], ["N", "4e", 0.2414, 0.2276, 0.6093], ["N", "4e", 0.2831, 0.0021, 0.3642], ["N", "4e", 0.3746, 0.6842, 0.662]], "relaxed_in": "r²SCAN+rVV10", "starting_structure": "a measured one from the Crystallography Open Database"}, "ground_state": {"method": "r²SCAN+rVV10", "program": "dft", "energy_above_hull_meV_per_atom": 245, "band_gap_eV": 2.95, "magnetic_order": "none"}, "notes_on_the_results": {"notes": ["Spin–orbit coupling doesn't change the gap in r²SCAN on this structure, and so is taken not to change HSE06's.", "The remaining notes are on the crystal's structure and ground state.", "Its volume ends 6% smaller than in the measured structure from which it began. The calculation leaves out thermal and zero-point expansion."]}, "run_times": {"this_property": ["HSE06 single point with band energies (64 atoms, 30 k-points, bands at 7 k-points): 30 s on 32 vCPUs (AMD EPYC).", "r²SCAN single point, 2 runs (64 atoms): 7 s (24 k-points) and 13 s (72 k-points) on 16 vCPUs (AMD EPYC).", "r²SCAN single point with band energies, 3 runs (64 atoms, 24 k-points): from 12 s (bands at 28 k-points) to 24 s (bands at 87 k-points) on 16 vCPUs (AMD EPYC), summing to 49 s.", "r²SCAN+SOC single point with band energies (64 atoms, 24 k-points, with a search for the band edges over many further k-points): 22 s on 16 vCPUs (AMD EPYC).", "Together these used 40 vCPU-minutes.", "Of these, the runs added for a study of the band edges with spin–orbit coupling (methods run: r²SCAN, r²SCAN+SOC) used 24 vCPU-minutes.", "A calculation may also rest on runs that weren't added for it."]}}